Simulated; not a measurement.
{"formula": "In2NpCl6", "space_group": "P4_2/mnm", "property": "relaxed structure and formation energy", "method": {"name": "r²SCAN+U (U = 1 eV on Np)", "program": "dft", "known_error": "On 18 oxides and halides of Np and Pu in our tests, each left out of the fit of its elements' energies, it missed measured formation enthalpies by 0.04 eV per atom on average, but, partly against estimated enthalpies, it put some halides 0.05 to 0.27 too low."}, "notes": ["A learned potential took the relaxation's first steps, and DFT finished it. No distortion of lower symmetry was looked for, except any that an order of spins or orbitals brings, so the crystal may be unstable against one.", "The values with spin–orbit coupling rest on a further run, with no atom moved and the spins started along c. All the others leave it out.", "The hull is built from a list of measured and predicted phases of these elements, in the same method. Most of those were relaxed by a learned potential and then loosely by DFT, which in a few left the potential's cell as it was.", "The energies of the metals with a U, and of O₂, F₂ and Cl₂, each have a shift that is fitted to measured formation enthalpies.", "In our tests on halides, partly against estimated enthalpies, the method favoured trivalent Np too much, by up to 0.25 eV per atom, which bears on the energy above the hull.", "A label such as Cl1 counts that element's sites, in the structure's order.", "The formation energy is relative to tetragonal In, Np's fitted energy and Cl₂'s fitted energy.", "Our list of phases has no other structure of this formula, so none was compared.", "The moments on neptunium are the spins alone, without the orbital moment, which opposes the spin and is usually as large or larger. The real moments on neptunium, and their order, may be quite different, or they may vanish.", "Neptunium has no stable isotope, so this crystal is radioactive.", "Its gap is called direct or indirect in the zone of the magnetic cell, which is twice as large as the crystal's primitive cell and folds its bands.", "The formation energy isn't corrected for spin–orbit coupling.", "In our tests on NpO₂ and PuO₂, the gap in r²SCAN+U was 0.9 to 1.4 eV too narrow (against the measured gaps in McCleskey et al., J. Appl. Phys. 113, 013515, 2013).", "r²SCAN+U can choose the wrong magnetic order, or give one to a crystal that really has none."], "caution": "Some of these results are doubtful; see the notes after them.", "values": {"formation_energy_eV_per_atom": -1.593, "energy_above_hull_meV_per_atom": 138, "band_gap_eV": 1.16, "gap_is_direct": false, "least_direct_gap_eV": 1.2, "density_g_per_cm3": 3.46, "volume_Å3_per_atom": 36.21, "magnetic_order": "antiferromagnetic", "kind_of_order_is_decided_in_this_method": false, "net_moment_μB_per_formula_unit": 0.0, "band_gap_with_spin_orbit_eV": 1.16, "dimensions_of_bonding": 3, "is_polar": false, "nearest_neighbours_Å": {"Np–Cl": 2.61, "In–Cl": 3.11}, "neighbours": {"In": "6 Cl (2 at 3.11, 2 at 3.16 and 2 at 3.21 Å) [InCl₆ octahedron, angles 71 to 98°]", "Np": "6 Cl (2 at 2.61 and 4 at 2.63 Å) [NpCl₆ octahedron, angles 86 to 94°]", "Cl1": "1 Np at 2.61 Å and 2 In at 3.21 Å", "Cl2": "1 Np at 2.63 Å and 2 In at 3.11 and 3.16 Å"}, "lowest_mixture_of_other_formulas": [{"formula": "In2Cl3", "space_group": "P2_12_12_1", "share_of_atoms": 0.556, "formation_energy_eV_per_atom": -1.146, "structure_is_by_analogy": true}, {"formula": "NpCl3", "space_group": "P6_3/m", "share_of_atoms": 0.444, "formation_energy_eV_per_atom": -2.461, "structure_is_from": "the Materials Project"}], "energy_above_that_mixture_meV_per_atom": 138}, "structure": {"cell": {"a": 6.992, "c": 13.331}, "sites": [["In", "4e", 0, 0, 0.3346], ["Np", "2a", 0, 0, 0], ["Cl", "4f", 0.264, 0.264, 0], ["Cl", "8j", 0.3186, 0.3186, 0.3556]], "relaxed_in": "r²SCAN+U (U = 1 eV on Np)", "before_relaxation": {"source": "a calculated one from the Open Quantum Materials Database", "space_group": "P4_2/mnm", "cell": {"a": 6.945, "c": 13.345}, "sites": [["In", "4e", 0, 0, 0.3338], ["Np", "2a", 0, 0, 0], ["Cl", "4f", 0.2654, 0.2654, 0], ["Cl", "8j", 0.3182, 0.3182, 0.355]]}}, "notes_on_the_results": {"notes": ["The lowest orders that were compared lie within 1 meV per magnetic atom of each other, so in this method the crystal would order only below about 10 K, if at all, unless other pairs of spins couple more strongly.", "Through its 6 Cl, In shares edges with 1 In and 1 Np, and corners with 4 In (In–Cl–In 120°) and 4 Np. Through its 6 Cl, Np shares edges with 2 In, and corners with 8 In.", "The magnetic order is undecided, since the lowest states are too close to rank with confidence.", "The gap depends on the order: in r²SCAN+U and on the same k-points, another state, with a net moment of 3.0 μB per formula unit, has a gap that is 0.13 eV narrower.", "Occupations of the f shells' natural orbitals, out of 1 for each spin, with U = 1 eV on Np: Np, majority 1.00 × 3, 0.16, 0.15 × 2, 0.00 and minority 0.10 × 2, 0.09, 0.03 × 3, 0.00. These 5f orbitals are found without spin–orbit coupling, which would mix them, so the real states are combinations of them.", "The electrons with a U may settle in several states, and this is the lowest that a search found in this cell."]}, "run_times": {"relaxation_and_ground_state": ["The learned potential PET-OMat, first guess at the structure, which DFT may not use (18 atoms): 10 s on 4 vCPUs (Intel Xeon).", "r²SCAN+U single point, 8 runs: from 15 s (18 atoms, 16 k-points, light settings) to 96 s (18 atoms, 16 k-points, spin-polarised) on 4 vCPUs, summing to 6.8 min.", "r²SCAN+U single point, 3 runs (36 atoms, spin-polarised, light settings): from 48 s (8 k-points) to 61 s (18 k-points) on 16 vCPUs (Intel Xeon), summing to 2.7 min.", "r²SCAN+U search for the lowest filling of the orbitals, 2 runs (spin-polarised, light settings): 14 s (18 atoms, 8 k-points) and 37 s (36 atoms, 4 k-points) on 4 vCPUs (AMD EPYC).", "r²SCAN+U relaxation, 3 runs (spin-polarised): from 77 s (18 atoms, 64 k-points, 2 steps) to 6.7 min (36 atoms, 32 k-points, 2 steps) on 16 vCPUs (Intel Xeon), summing to 11 min.", "r²SCAN+U single point with band energies, 3 runs (36 atoms, spin-polarised): from 84 s (4 k-points, bands at 14 k-points) to 12 min (32 k-points, bands at 46 k-points) on 16 vCPUs (Intel Xeon), summing to 17 min.", "r²SCAN+U+SOC single point with band energies (36 atoms, 4 k-points, bands at 14 k-points): 12 min on 32 vCPUs (Intel Xeon).", "Together these used 15 vCPU-hours."]}}